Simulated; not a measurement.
{"formula": "SrRh2Ga2", "space_group": "I4/mmm", "property": "orbital make-up of the electronic states", "method": {"name": "r²SCAN, with Löwdin's projections of the states", "program": "our DFT code", "known_error": "In our tests on 61 crystals, our DFT code and VASP agreed within 0.05 eV on a centre and 1 point on a share nine times in ten, but another choice of orbitals often changes a share by 10 to 60% of itself, and typically moves a centre by 0.1 eV, or by 0.3 for an early metal's d and 0.7 for a metal's p."}, "notes": ["Our DFT code projects the states on free atoms' orbitals, made orthogonal by Löwdin's method, and our own script averages over energy, so counts and shares are approximate.", "A shell's centre is the mean energy of the middle 80% of its filled states, over all its element's atoms, and its marks are the means around their 10% and 90% points. Its count includes its share of the bonds, so a formally empty shell has one too.", "Energies are from the Fermi level, and states are counted down to −12 eV, or −17 for Ga 4s and Ga 4p. A shell may have gaps between its marks, so its centre is a mean and needn't be a level. Weight in a distant band can pull a mark far out, and the centre too.", "Densities of states are of both spins, and are converged to about 5%, except beside narrow peaks and in dips. Those at the Fermi level are averaged over about 0.1 eV, so beside a steep edge they take in its tail.", "The rest of the states lies in shells that aren't named, such as most elements' outer s, or in no orbital, as between the atoms. Most metals' empty p shells aren't projected on, so their neighbours' counts and shares take in part of that weight.", "The empty d shell of Sr is projected on for the shares, and not for the counts.", "The d shell of Sr is wide enough to take in part of the neighbours' states, so its weight at the Fermi level can be too high."], "values": {"filled_shells": {"Rh 4d": {"electrons_per_atom": 8.5, "centre_eV": -2.47, "lower_mark_eV": -4.2, "upper_mark_eV": -1.3}, "Ga 4s": {"electrons_per_atom": 1.3, "centre_eV": -6.85, "lower_mark_eV": -8.2, "upper_mark_eV": -3.0}, "Ga 4p": {"electrons_per_atom": 2.2, "centre_eV": -2.84, "lower_mark_eV": -5.3, "upper_mark_eV": -0.8}}, "states_at_the_fermi_level_per_eV_per_atom": 0.26, "mean_states_per_eV_per_atom_in_ranges_from_the_fermi_level": {"−1.5 to 0 eV": 0.53, "−0.3 to 0 eV": 0.14, "0 to 0.3 eV": 0.5, "0 to 1.5 eV": 0.53}, "shares_at_the_fermi_level_percent": {"Ga 4p": 39, "Rh 4d": 28, "Sr 4d": 19, "Ga 4s": 7, "the rest": 7}, "states_at_the_fermi_level_per_eV_per_atom_of_its_element": {"Sr 4d": 0.24, "Rh 4d": 0.18, "Ga 4s": 0.045, "Ga 4p": 0.25}}, "structure": {"cell": {"a": 4.361, "c": 10.119}, "sites": [["Sr", "2a", 0, 0, 0], ["Rh", "4d", 0, 0.5, 0.25], ["Ga", "4e", 0, 0, 0.3616]], "relaxed_in": "r²SCAN", "starting_structure": "a calculated one from the Alexandria database"}, "ground_state": {"method": "r²SCAN", "program": "our DFT code", "energy_above_hull_meV_per_atom": 0, "magnetic_order": "none"}, "notes_on_the_results": {"notes": ["Within 1.5 eV of the Fermi level the density of states, per eV and atom and averaged over about 0.1 eV, is highest (1.34) at −1.45 eV. Within 1.5 eV of the Fermi level it is lowest (0.14) at −0.25 eV."]}, "run_times": {"this_property": ["Our DFT code, r²SCAN single point with density of states, 2 runs (5 atoms, 9×9×9 k-mesh, 16×16×16 k-mesh for the density of states): 31 to 33 s each on 4 vCPUs (AMD EPYC).", "Of these, the runs added for the analysis of the shells (methods run: r²SCAN) used 2.2 vCPU-minutes.", "Of these, the runs added for the analysis of the Fermi level (methods run: r²SCAN) used 2.1 vCPU-minutes.", "A calculation may also rest on runs that weren't added for it."]}}